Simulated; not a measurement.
{"formula": "AgV2(P2O7)2", "space_group": "P-1", "property": "relaxed structure and formation energy", "method": {"name": "r²SCAN", "program": "dft", "known_error": "On oxides and halides in our tests, it missed measured formation enthalpies by 0.07 eV per atom and volumes by 1% on average. Its competing phases and elements may have used any of our builds. Put on one zero, their energies agreed within 0.13 meV per atom in nine of ten, but about one magnetic run in fifty ended in another state."}, "notes": ["A learned potential took the relaxation's first steps, and DFT finished it. No distortion of lower symmetry was looked for, except any that an order of spins or orbitals brings, so the crystal may be unstable against one.", "The hull is built from a list of measured and predicted phases of these elements, in the same method. Most of those were relaxed by a learned potential and then loosely by DFT, which in a few left the potential's cell as it was.", "In our tests the cohesive energies of 22 transition metals missed by 0.4 eV per atom on average, and a compound carries its elements' errors in proportion.", "The states at the Fermi level are averaged over about 0.1 eV.", "A label such as V1 counts that element's sites, in the structure's order.", "The formation energy is relative to fcc Ag, bcc V, black P (measured enthalpies usually start from red P or else from white P, which lies higher) and O₂ molecules.", "Our list of phases has no other structure of this formula, so none was compared.", "Without a U, r²SCAN can turn an insulating oxide or halide with moments into a metal.", "r²SCAN can give a metal moments that are too large, or that the real one lacks, and can choose the wrong order."], "structure": {"cell": {"a": 4.798, "b": 6.962, "c": 7.953, "alpha": 91, "beta": 93.95, "gamma": 105.2}, "sites": [["Ag", "1a", 0, 0, 0], ["V", "1b", 0, 0, 0.5], ["V", "1e", 0.5, 0.5, 0], ["P", "2i", 0.0099, 0.6253, 0.7538], ["P", "2i", 0.3788, 0.7647, 0.302], ["O", "2i", 0.1015, 0.8018, 0.6462], ["O", "2i", 0.1529, 0.3298, 0.0965], ["O", "2i", 0.1782, 0.9011, 0.3085], ["O", "2i", 0.2101, 0.5473, 0.3595], ["O", "2i", 0.2656, 0.5463, 0.8106], ["O", "2i", 0.3619, 0.1779, 0.5696], ["O", "2i", 0.4561, 0.7422, 0.1214]], "relaxed_in": "r²SCAN", "before_relaxation": {"source": "a guess, made by putting other elements into another crystal's structure, and relaxing or resizing it with learned potentials", "space_group": "P-1", "cell": {"a": 4.826, "b": 6.891, "c": 8.15, "alpha": 91.33, "beta": 94.38, "gamma": 105.02}, "sites": [["Ag", "1a", 0, 0, 0], ["V", "1b", 0, 0, 0.5], ["V", "1e", 0.5, 0.5, 0], ["P", "2i", 0.0009, 0.6322, 0.7596], ["P", "2i", 0.3856, 0.7627, 0.3026], ["O", "2i", 0.0993, 0.808, 0.6557], ["O", "2i", 0.1738, 0.3191, 0.1021], ["O", "2i", 0.1924, 0.9027, 0.3165], ["O", "2i", 0.2117, 0.5433, 0.3517], ["O", "2i", 0.2484, 0.55, 0.8259], ["O", "2i", 0.3562, 0.1884, 0.5728], ["O", "2i", 0.4577, 0.7409, 0.1252]]}}, "values": {"formation_energy_eV_per_atom": -2.329, "energy_above_hull_meV_per_atom": 0, "cohesive_energy_eV_per_atom": 5.45, "band_gap_eV": 0.0, "states_at_fermi_level_per_eV_per_atom": 0.18, "unenhanced_sommerfeld_coefficient_mJ_per_K2_per_mol_of_atoms": 0.42, "density_g_per_cm3": 3.62, "volume_Å3_per_atom": 12.17, "magnetic_order": "ferromagnetic", "kind_of_order_is_decided_in_this_method": true, "net_moment_μB_per_formula_unit": 3.0, "dimensions_of_bonding": 3, "is_polar": false, "nearest_neighbours_Å": {"P–O": 1.5, "V–O": 1.89, "Ag–O": 2.32}, "neighbours": {"Ag": "6 O (2 at 2.32, 2 at 2.70 and 2 at 2.99 Å, the nearest two 180° apart) [4 more O at 3.24 to 3.28 Å]", "V1 and V2": "6 O at 1.89 to 1.99 Å [VO₆ octahedron]", "P1 and P2": "4 O at 1.50 to 1.61 Å", "O1, O5 and O6": "1 P at 1.50 to 1.52 Å and 1 V at 1.89 to 1.96 Å (P–O–V 145 to 150°)", "O2": "1 P at 1.54 Å, 1 V at 1.98 Å (P–O–V 129°) and 1 Ag at 2.32 Å", "O3 and O7": "1 P at 1.52 Å, 1 V at 1.99 Å (P–O–V 129 to 132°) and 1 Ag at 2.70 to 2.99 Å", "O4": "2 P at 1.59 and 1.61 Å (127° apart)"}, "shortest_distances_of_other_pairs_Å": {"Ag–P": 3.25, "Ag–V": 3.67}, "lowest_mixture_of_other_formulas": [{"formula": "VP2O7", "space_group": "P-1", "share_of_atoms": 0.952, "formation_energy_eV_per_atom": -2.429, "structure_is_from": "Alexandria"}, {"formula": "Ag", "share_of_atoms": 0.048}], "energy_above_that_mixture_meV_per_atom": -15}, "notes_on_the_results": {"notes": ["Through its 6 O, Ag shares edges with 2 V, and corners with 2 V and 6 P. Through its 6 O, V1 shares corners with 2 Ag and 6 P. Through its 6 O, V2 shares edges with 2 Ag, and corners with 6 P. Through its 4 O, P1 shares corners with 1 Ag, 3 V and 1 P (P–O–P 127°). Through its 4 O, P2 shares corners with 2 Ag, 3 V and 1 P (P–O–P 127°).", "Any gap is under 0.05 eV. Its Fermi level lies about 0.7 eV above a gap of about 0.4 eV, with 3 electrons between them for every 21 atoms, and about 0.2 eV below a gap of about 0.3 eV, with 1 hole between them for every 21 atoms."]}, "run_times": {"relaxation_and_ground_state": ["The learned potential PET-OMat, first guess at the structure, which DFT may not use (21 atoms): 10 s on 4 vCPUs (Intel Xeon).", "r²SCAN single point, 26 runs: from 15 s (21 atoms, 120 k-points, light settings) to 3.6 min (42 atoms, 192 k-points, spin-polarised) on 16 vCPUs (Intel Xeon), summing to 29 min.", "r²SCAN relaxation, 2 runs (21 atoms, spin-polarised): 37 s (160 k-points, 3 steps) and 83 s (72 k-points, 9 steps) on 16 vCPUs (Intel Xeon).", "r²SCAN single point with band energies, 2 runs (21 atoms, 384 k-points, spin-polarised): 1.8 min (bands at 60 k-points) and 2.2 min (bands at 484 k-points) on 16 vCPUs (Intel Xeon).", "Together these used 9.5 vCPU-hours."]}}